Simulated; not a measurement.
{"formula": "NiI2", "space_group": "R-3m", "property": "relaxed structure and ground state", "method": {"name": "r²SCAN+rVV10", "program": "dft", "spin_orbit_shift_from": {"band gap": "r²SCAN+rVV10+SOC", "formation energy": "r²SCAN+rVV10+SOC"}, "in_general": "The crystal is relaxed with density functional theory in a plane-wave PAW code, using r²SCAN+rVV10, with spin. That is r²SCAN, a meta-GGA functional, with the nonlocal rVV10 term for dispersion forces. DFT starts from a learned potential's guess (PET-MAD or PET-OMat) where that lies near the starting structure, and from the starting structure too where the guess goes far. A few collinear magnetic orders are tried wherever a moment survives, and the relaxation keeps the starting symmetry unless such an order lowers it. All this is at 0 K, for perfectly ordered crystals, without zero-point energy, spin–orbit coupling or a Hubbard U."}, "caution": "Some of these results are doubtful; see the notes after them.", "values": {"volume_Å3_per_atom": 29.24, "density_g_per_cm3": 5.92, "formation_energy_eV_per_atom": -0.339, "cohesive_energy_eV_per_atom": 2.94, "band_gap_eV": 1.11, "least_direct_gap_eV": 1.36, "formation_energy_with_spin_orbit_eV_per_atom": -0.324, "band_gap_with_spin_orbit_eV": 0.8, "magnetic_order": "antiferromagnetic", "net_spin_moment_μB_per_formula_unit": 0.0, "largest_atomic_spin_moment_μB": 1.4}, "structure": {"cell": {"a": 3.928, "c": 19.697}, "sites": [["Ni", "3a", 0, 0, 0], ["I", "6c", 0, 0, 0.2557]], "relaxed_in": "r²SCAN+rVV10", "starting_structure": "a calculated one from the Materials Project", "before_relaxation": {"space_group": "R-3m", "cell": {"a": 3.955, "c": 21.024}, "sites": [["Ni", "3a", 0, 0, 0], ["I", "6c", 0, 0, 0.2605]]}}, "notes_on_the_results": {"notes": ["Relaxed NiI₂: space group R-3m, 3 atoms in the primitive cell, 29.24 Å³ per atom, 5.92 g/cm³", "Neighbours: Ni has 6 I at 2.74 Å [NiI₆ octahedron]. I has 3 Ni at 2.74 Å. The shortest Ni–Ni distance is 3.93 Å.", "The strongest bonds, judged by their lengths, form layers, and the shortest contact between those is I–I at 4.18 Å.", "Formation energy: −0.339 eV per atom, from ferromagnetic fcc Ni (space group Fm-3m) and solid I₂ (space group Cmce).", "Magnetism: antiferromagnetic, with no net moment. Spins are parallel out to 6.80 Å, and opposed in all of the Ni–Ni pairs at 6.95 Å and in none at 7.86 Å. The spins form alternating (001) layers, 6.6 Å apart. The moments within atomic spheres, whose radii are about 0.4 of each atom's shortest bond and so grow with it, are Ni ±1.40, I ±0.18 μB.", "This is the lowest state found from seven collinear starts. On the structure relaxed from parallel spins, rougher runs with fewer k-points give the states these energies in meV per Ni, by the share of Ni–Ni pairs that are opposed: this order (none at 3.93 Å, none at 6.81 Å and all at 7.01 Å), −10.0; parallel, 0; 2/3 at 3.93 Å, 1/3 at 6.81 Å and 1/3 at 7.01 Å, +4.5; 2/3 at 3.93 Å, 1/3 at 6.81 Å and 2/3 at 7.01 Å, +9.0. With each relaxed and with the full k-points, this state lies 11.1 meV per Ni below parallel spins. The list leaves out further states, from +18.8 up.", "By our own fit to the orders' energies, the couplings compete. So a non-collinear order, which this search leaves out, may be lower.", "Band gap (r²SCAN+rVV10): 1.11 eV, indirect. The least direct gap is 1.36 eV. That is in the zone of the magnetic cell, which is twice as large as the crystal's primitive cell and folds its bands.", "Band gap in r²SCAN+rVV10, with spin–orbit coupling: 0.80 eV, against 1.11 eV without it.", "Spin moments in μB with the coupling (and without it, on the same k-mesh), started from the ground state's own along c: Ni 1.39 (1.40), I 0.18 (0.18). Orbital moments aren't counted.", "In r²SCAN+rVV10 the coupling raises the formation energy by 0.015 eV per atom, to −0.324."], "on_the_method": {"caveats": ["By our own fit to the orders' energies, the couplings compete. So a non-collinear order, which this search leaves out, may be lower."]}}, "run_times": {"this_calculation": ["r²SCAN+rVV10 single point, 11 runs: from 2 s (3 atoms, 64 k-points, light settings) to 43 s (12 atoms, 16 k-points, spin-polarised, light settings) on 4 vCPUs, summing to 3.1 min.", "r²SCAN+rVV10 relaxation, 2 runs (3 atoms, spin-polarised): 33 s (108 k-points, 5 steps) and 68 s (100 k-points, 11 steps) on 4 vCPUs (AMD EPYC).", "r²SCAN+rVV10 relaxation, 3 runs (spin-polarised): from 33 s (3 atoms, 512 k-points, 5 steps) to 74 s (6 atoms, 256 k-points, 9 steps) on 16 vCPUs, summing to 2.9 min.", "r²SCAN+rVV10 single point with band energies (6 atoms, 256 k-points, bands at 49 k-points, spin-polarised): 14 s on 16 vCPUs (AMD EPYC).", "r²SCAN+rVV10 single point with band energies, 2 runs (6 atoms, 256 k-points, spin-polarised): 25 s (bands at 15 k-points) and 50 s (bands at 22 k-points) on 4 vCPUs (AMD EPYC).", "r²SCAN+rVV10+SOC single point with band energies (6 atoms, 49 k-points, bands at 11 k-points): 61 s on 4 vCPUs (AMD EPYC).", "r²SCAN+rVV10+SOC single point with band energies (6 atoms, 49 k-points, with a search for the band edges over many further k-points): 2.2 min on 16 vCPUs (AMD EPYC).", "Together these used 1.9 vCPU-hours."]}}